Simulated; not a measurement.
{"formula": "Y3PtCu3", "space_group": "Imm2", "property": "relaxed structure and formation energy", "method": {"name": "r²SCAN", "program": "dft", "known_error": "On alloys and other crystals with few anions or none in our tests, it missed measured formation enthalpies by 0.05 eV per atom and volumes by 1.5% on average. Its competing phases and elements may have used any of our builds. Put on one zero, their energies agreed within 0.13 meV per atom in nine of ten, but about one magnetic run in fifty ended in another state."}, "notes": ["A learned potential took the relaxation's first steps, and DFT finished it. No distortion of lower symmetry was looked for, except any that an order of spins or orbitals brings, so the crystal may be unstable against one.", "The values with spin–orbit coupling rest on a further run, with no atom moved. All the others leave it out.", "The hull is built from a list of measured and predicted phases of these elements, in the same method. Most of those were relaxed by a learned potential and then loosely by DFT, which in a few left the potential's cell as it was.", "In our tests the cohesive energies of 22 transition metals missed by 0.4 eV per atom on average, and a compound carries its elements' errors in proportion.", "The states at the Fermi level are averaged over about 0.1 eV.", "A label such as Y1 counts that element's sites, in the structure's order.", "The formation energy is relative to hcp Y (ferromagnetic in r²SCAN, unlike the real metal; the moments lower that metal by about 40 meV per Y atom), fcc Pt and fcc Cu.", "Our list of phases has no other structure of this formula, so none was compared."], "values": {"formation_energy_eV_per_atom": -0.504, "energy_above_hull_meV_per_atom": 80, "cohesive_energy_eV_per_atom": 4.75, "band_gap_eV": 0.0, "states_at_fermi_level_per_eV_per_atom": 0.73, "unenhanced_sommerfeld_coefficient_mJ_per_K2_per_mol_of_atoms": 1.72, "density_g_per_cm3": 7.45, "volume_Å3_per_atom": 20.77, "magnetic_order": "none", "formation_energy_with_spin_orbit_eV_per_atom": -0.497, "band_gap_with_spin_orbit_eV": 0.0, "states_at_fermi_level_with_spin_orbit_per_eV_per_atom": 0.74, "dimensions_of_bonding": 3, "is_polar": true, "nearest_neighbours_Å": {"Cu–Cu": 2.48, "Pt–Cu": 2.48, "Y–Cu": 2.81, "Y–Pt": 2.85}, "neighbours": {"Y1": "2 Pt at 2.85 Å and 5 Cu (4 at 2.90 and 1 at 3.26 Å)", "Y2": "7 Cu (2 at 2.81, 4 at 2.94 and 1 at 3.08 Å)", "Y3": "4 Pt at 3.05 Å and 8 Cu (4 at 3.13, 2 at 3.22 and 2 at 3.23 Å)", "Pt": "3 Cu (1 at 2.48 and 2 at 2.60 Å) and 6 Y (2 at 2.85 and 4 at 3.05 Å)", "Cu1": "2 Pt at 2.60 Å (109° apart) and 7 Y (4 at 2.90, 1 at 3.08 and 2 at 3.23 Å)", "Cu2": "2 Cu at 2.48 Å (118° apart) and 7 Y (4 at 2.94, 2 at 3.22 and 1 at 3.26 Å)", "Cu3": "2 Cu at 2.48 Å, 1 Pt at 2.48 Å and 6 Y (2 at 2.81 and 4 at 3.13 Å)"}, "shortest_distances_of_other_pairs_Å": {"Y–Y": 3.73, "Pt–Pt": 3.74}, "lowest_mixture_of_other_formulas": [{"formula": "Y2PtCu", "space_group": "P2_1/m", "share_of_atoms": 0.571, "formation_energy_eV_per_atom": -0.838, "structure_is_from": "Alexandria"}, {"formula": "YCu2", "space_group": "Imma", "share_of_atoms": 0.429, "formation_energy_eV_per_atom": -0.244, "structure_is_from": "the Materials Project"}], "energy_above_that_mixture_meV_per_atom": 80}, "structure": {"cell": {"a": 3.744, "b": 4.238, "c": 18.324}, "sites": [["Y", "2a", 0, 0, 0], ["Y", "2a", 0, 0, 0.367], ["Y", "2b", 0, 0.5, 0.179], ["Pt", "2b", 0, 0.5, 0.6171], ["Cu", "2a", 0, 0, 0.5353], ["Cu", "2a", 0, 0, 0.8223], ["Cu", "2b", 0, 0.5, 0.7525]], "relaxed_in": "r²SCAN", "before_relaxation": {"source": "a guess, made by putting other elements into a known structure and scaling its cell", "space_group": "Imm2", "cell": {"a": 3.792, "b": 4.23, "c": 18.514}, "sites": [["Y", "2a", 0, 0, 0], ["Y", "2a", 0, 0, 0.3619], ["Y", "2b", 0, 0.5, 0.1784], ["Pt", "2b", 0, 0.5, 0.6149], ["Cu", "2a", 0, 0, 0.5373], ["Cu", "2a", 0, 0, 0.8142], ["Cu", "2b", 0, 0.5, 0.7475]]}}, "notes_on_the_results": {"notes": ["No lower state came from starting with parallel or opposed spins."]}, "run_times": {"relaxation_and_ground_state": ["The learned potential PET-MAD, first guess at the structure, which DFT may not use (7 atoms): 17 s on 4 vCPUs (AMD EPYC).", "r²SCAN single point, 14 runs (7 atoms): from 14 s (256 k-points, light settings) to 29 s (240 k-points, spin-polarised, light settings) on 4 vCPUs (AMD EPYC), summing to 5.2 min.", "r²SCAN single point, 4 runs (14 atoms, spin-polarised, light settings): from 20 s (120 k-points) to 62 s (162 k-points) on 16 vCPUs (AMD EPYC), summing to 2.5 min.", "r²SCAN relaxation (7 atoms, 240 k-points, 6 steps): 31 s on 4 vCPUs (AMD EPYC).", "r²SCAN relaxation (7 atoms, 640 k-points, 6 steps): 26 s on 16 vCPUs (AMD EPYC).", "r²SCAN single point with band energies (7 atoms, 392 k-points, bands at 287 k-points): 15 s on 16 vCPUs (AMD EPYC).", "r²SCAN single point with density of states (7 atoms, 144 k-points, 1,152-point k-mesh for the density of states): 29 s on 4 vCPUs (AMD EPYC).", "r²SCAN+SOC single point with density of states (7 atoms, 144 k-points, 1,152-point k-mesh for the density of states): 33 s on 16 vCPUs (AMD EPYC).", "Together these used 85 vCPU-minutes."]}}